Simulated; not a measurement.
{"conductor": "TaP (TaAs type)", "space_group": "I4_1md (109)", "shape": "a free-standing wire along [100]", "atoms_in_the_bare_cut's_repeat": "Ta5P5", "nominal_diameter_nm_at_r²SCAN's_lattice": 0.78, "series": ["The wires of TaP (TaAs type) along [100]", "Conductors' bare wires of about 0.8 nm in diameter"], "about": "The ballistic conductance counts the channels that are open along the current, with the atoms at rest. It's the most that this perfect periodic structure could pass, with ideal contacts, and isn't a resistivity: a real line conducts far less once it's longer than a mean free path, and roughness can scatter its surface's states most.", "method": "Plane-wave PAW DFT in VASP, in r²SCAN, PBEsol, RPBE and PBEsol+SOC, at 450 eV, with the datasets P and Ta_pv, about 11 Å of vacuum and no dipole correction. The structure is r²SCAN's, and in PBEsol and RPBE it's scaled evenly to that method's own bulk volume, without being relaxed again. PBEsol+SOC adds spin–orbit coupling to PBEsol's converged potential, without further self-consistency. The self-consistent run, which gives the work function, has a Gaussian smearing of 0.06 eV, and k-points that span 60 Å or more. In its fixed potential we took the bands and their slopes at 105 k-points in r²SCAN, on a mesh that is 10 times as fine near the Fermi level. Our own script then continued each level linearly across its cell of that mesh, found the chemical potential at 300 K, and averaged the number of open channels over the electrons' energies. The bulk's values are calculated likewise, along the same direction, with our tests' finer mesh and shorter step, which may still leave them a few per cent too high. The nominal diameter and cross-section are those of a cylinder that holds the conductor's atoms at the bulk's mean volume for an atom. The excess energy is at 0 K, over as much of the bulk crystal as its atoms make. 1 fΩ m² is 10⁻¹⁵ Ω m², and one quantum is 77.5 µS.", "structure_found_by": "Of the round cuts of about this diameter through the crystal, we took the one that breaks the fewest bonds for its girth and keeps near the formula, by a count of bonds and not by DFT. It keeps r²SCAN's bulk lattice along its axis, in the shortest repeat. PBEsol relaxed all its atoms, both as cut and from a shaken start with no symmetry. The shaken one ended no lower, to within 5 meV, so r²SCAN then relaxed the other. Longer repeats and other packings weren't searched, so it needn't be the lowest form, and a real wire might reconstruct or break up. r²SCAN's relaxation has 0.1 eV of smearing, and k-points that span 40 Å or more. With those it also tried a start with parallel moments and one with mixed signs. No moment of 0.1 μB stayed that lowers the cell by 3 meV, so the final runs start with no spin. r²SCAN was also searched again with its final run's settings, from parallel and mixed moments, and the lowest settled state is taken if it's over 3 meV lower, in that method alone and with no further relaxation.", "tests": "Our sums gave free electrons' exact conductance within 1% in one, two and three dimensions, but they can miscount at a node or a small gap, usually upwards, unless the mesh there is very fine. Several metals' bulk conductances are within about 1% of those that a second code, our DFT code, gave by another method, and CoSi's and CuAl2's within 3%. A finer mesh moved most tested bulks' by at most about 1%. In six wires, of Cu, Ru, Mo, NiAl, CoSi and NbAs, a cutoff of 600 eV, 5 Å more vacuum or denser k-points in the self-consistent run moved r²SCAN's conductance by at most 1.3%, its excess energy by 0.2% and its work function by 0.09 eV (2%). Two other settings matter more. ", "lab_check": "The conductance hasn't been checked against measurements. The work functions missed our check, on 24 clean faces of ten elements, in films of 1.5 nm or more, against Derry, Kern and Worth's recommended values (as arXiv:1902.07811 quotes them). On average r²SCAN's were 0.28 eV (5.9%) off, PBEsol's 0.20 eV (4.2%) and RPBE's 0.41 eV (8.7%), mostly too low, where our mark was 5%. Their changes between faces were 38 to 43% off, against a mark of 35%, though about 89% had the right sign.", "doubts": ["Some of these results are doubtful; see the notes after them."], "results": {"r²SCAN": {"ballistic_conductance_along": {"[100]": {"in_quanta_of_2e2_over_h": 2.48, "per_area_of_the_cross_section_per_fOhm_m2": 0.405, "the_bulk's_per_fOhm_m2": 0.0484, "over_the_bulk's": 8.38, "quanta_with_the_chemical_potential_shifted_by_eV": {"-0.2": 4.19, "-0.1": 2.17, "+0.1": 3.88, "+0.2": 4.0}, "conductivity_over_the_bulk's_if_all_states_had_one_lifetime": 7.92}}, "density_of_states_at_the_chemical_potential_per_eV_and_atom_of_the_conductor": 0.301, "the_bulk's_density_of_states": 0.0328, "work_function_eV": 4.2, "excess_energy_eV_per_atom": 1.093, "excess_energy_per_nominal_surface_J_m2": 2.16}, "PBEsol": {"lengths_scaled_by": 0.994, "ballistic_conductance_along": {"[100]": {"in_quanta_of_2e2_over_h": 2.43, "per_area_of_the_cross_section_per_fOhm_m2": 0.403, "the_bulk's_per_fOhm_m2": 0.0482, "over_the_bulk's": 8.36, "quanta_with_the_chemical_potential_shifted_by_eV": {"-0.2": 4.48, "-0.1": 2.29, "+0.1": 3.85, "+0.2": 4.0}, "conductivity_over_the_bulk's_if_all_states_had_one_lifetime": 7.87}}, "density_of_states_at_the_chemical_potential_per_eV_and_atom_of_the_conductor": 0.3, "the_bulk's_density_of_states": 0.0335, "work_function_eV": 4.28, "excess_energy_eV_per_atom": 1.174, "excess_energy_per_nominal_surface_J_m2": 2.35}, "RPBE": {"lengths_scaled_by": 1.0073, "ballistic_conductance_along": {"[100]": {"in_quanta_of_2e2_over_h": 2.58, "per_area_of_the_cross_section_per_fOhm_m2": 0.416, "the_bulk's_per_fOhm_m2": 0.0478, "over_the_bulk's": 8.7, "quanta_with_the_chemical_potential_shifted_by_eV": {"-0.2": 4.7, "-0.1": 2.55, "+0.1": 3.9, "+0.2": 3.99}, "conductivity_over_the_bulk's_if_all_states_had_one_lifetime": 7.98}}, "density_of_states_at_the_chemical_potential_per_eV_and_atom_of_the_conductor": 0.359, "the_bulk's_density_of_states": 0.036, "work_function_eV": 4.1, "excess_energy_eV_per_atom": 0.942, "excess_energy_per_nominal_surface_J_m2": 1.83}, "PBEsol+SOC": {"lengths_scaled_by": 0.994, "ballistic_conductance_along": {"[100]": {"in_quanta_of_2e2_over_h": 2.33, "per_area_of_the_cross_section_per_fOhm_m2": 0.386, "the_bulk's_per_fOhm_m2": 0.0333, "over_the_bulk's": 11.6, "quanta_with_the_chemical_potential_shifted_by_eV": {"-0.2": 4.13, "-0.1": 2.5, "+0.1": 3.78, "+0.2": 3.98}, "conductivity_over_the_bulk's_if_all_states_had_one_lifetime": 14.0}}, "density_of_states_at_the_chemical_potential_per_eV_and_atom_of_the_conductor": 0.3, "the_bulk's_density_of_states": 0.0335}}, "agreement_on_the_conductance_per_area": {"[100]": {"range_across_methods_as_percent_of_their_mean": 7, "it_is": "above the bulk's in every method"}}, "inside_the_wire": {"about": "In r²SCAN. The shares of the conductance along [100] weigh each state by its projections on the atoms' spheres, which favour d orbitals.", "a_bond_joins_atoms_of_the_ideal_cut_within_A": 3.03, "percent_of_the_bulk's_bonds_lost": 27, "mean_change_in_a_bond's_length_percent": -0.3, "widest_distance_across_between_nuclei_A": 7.3, "percent_of_atoms_that_lost_a_bond": 80, "percent_of_the_conductance_on_those": 91}, "structure_in_r²SCAN": {"repeat_A": [[3.3248, 0.0, 0.0]], "currents'_directions": {"[100]": [1.0, 0.0, 0.0]}, "atoms_A": [["P", 1.662, 4.475, 8.844], ["Ta", 0.0, 4.475, 6.894], ["Ta", 0.0, 2.616, 9.26], ["P", 1.662, 2.81, 5.788], ["Ta", 0.0, 6.333, 9.261], ["P", 1.662, 6.14, 5.788], ["P", 1.662, 0.826, 8.817], ["Ta", 0.0, 1.462, 7.02], ["P", 1.662, 8.124, 8.817], ["Ta", 0.0, 7.488, 7.02]]}, "notes_on_the_results": {"doubts": ["In r²SCAN, PBEsol, RPBE and PBEsol+SOC the conductance changes by over half within 0.1 eV of the chemical potential, so a small error in the levels would move it much."]}, "run_times": ["r²SCAN relaxation of a bulk crystal, in VASP, 2 runs (4 atoms): 54 to 181 s each on 16 vCPUs (AMD EPYC, Intel Xeon).", "r²SCAN bands of a bulk crystal, in VASP (4 atoms): 4,726 s on 32 vCPUs (Intel Xeon).", "PBEsol relaxation of a bulk crystal, in VASP, 2 runs (4 atoms): 17 to 97 s each on 16 vCPUs (AMD EPYC).", "PBEsol bands of a bulk crystal, in VASP (4 atoms): 1,688 s on 32 vCPUs (Intel Xeon).", "RPBE relaxation of a bulk crystal, in VASP, 2 runs (4 atoms): 16 to 93 s each on 16 vCPUs (AMD EPYC, Intel Xeon).", "RPBE bands of a bulk crystal, in VASP (4 atoms): 1,651 s on 32 vCPUs (Intel Xeon).", "PBEsol bands with spin–orbit coupling of a bulk crystal, in VASP (4 atoms): 15,539 s on 32 vCPUs (Intel Xeon).", "PBEsol relaxation of a wire, in VASP, 2 runs (10 atoms): 239 to 257 s each on 16 vCPUs (AMD EPYC).", "r²SCAN relaxation of a wire, in VASP (10 atoms): 320 s on 16 vCPUs (AMD EPYC).", "r²SCAN single point of a wire, in VASP, 4 runs (10 atoms): 271 to 508 s each on 16 vCPUs (AMD EPYC).", "r²SCAN bands of a wire, in VASP (10 atoms): 1,279 s on 16 vCPUs (Intel Xeon).", "r²SCAN single point of a bulk crystal, in VASP (4 atoms): 159 s on 16 vCPUs (Intel Xeon).", "PBEsol bands of a wire, in VASP (10 atoms): 473 s on 16 vCPUs (AMD EPYC).", "PBEsol single point of a bulk crystal, in VASP (4 atoms): 210 s on 16 vCPUs (AMD EPYC).", "RPBE bands of a wire, in VASP (10 atoms): 356 s on 16 vCPUs (Intel Xeon).", "RPBE single point of a bulk crystal, in VASP (4 atoms): 115 s on 16 vCPUs (Intel Xeon).", "PBEsol bands with spin–orbit coupling of a wire, in VASP (10 atoms): 2,093 s on 16 vCPUs (AMD EPYC)."]}